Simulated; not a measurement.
{"formula": "TaSeS", "space_group": "R3m", "property": "a calculation that gave no result", "of": {"calculation": "magnetocrystalline anisotropy", "settings": {"functional": "r2SCAN", "self-consistent": false}}, "method": {"name": "magnetocrystalline anisotropy, for the crystal as relaxed in r²SCAN+rVV10", "program": "dft"}, "notes": ["The remaining notes are on the crystal's structure and ground state.", "The magnetic orders were compared without spin–orbit coupling, which is strong on Ta, and can change which is lowest."], "caution": "The crystal's structure or ground state is in some doubt; see the notes after the results.", "structure": {"cell": {"a": 3.39, "c": 19.016}, "sites": [["Ta", "3a", 0, 0, 0], ["Se", "3a", 0, 0, 0.2435], ["S", "3a", 0, 0, 0.4126]], "relaxed_in": "r²SCAN+rVV10", "starting_structure": "a calculated one from the Open Quantum Materials Database"}, "ground_state": {"method": "r²SCAN+rVV10", "program": "dft", "energy_above_hull_meV_per_atom": 7, "magnetic_order": "ferromagnetic", "kind_of_order_is_decided_in_this_method": false}, "notes_on_the_results": {"notes": ["The anisotropy is not settled, since the spins' response to spin–orbit coupling could not be solved.", "The remaining notes are on the crystal's structure and ground state.", "Another structure of this formula, one from our own calculations in space group Pmma, lies 5 meV per atom below the crystal.", "The magnetic order is undecided, since the lowest states are too close to rank with confidence. DFT often gives a metal weak moments that the real one lacks, so this one's may not be real."]}, "run_times": {"this_calculation": ["r²SCAN single point with force-theorem magnetic anisotropy, stopped by an error (3 atoms, 784 k-points, spin-polarised): 18 s on 16 vCPUs (AMD EPYC)."]}}